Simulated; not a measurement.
{"material": "amorphous SiO₂/largely crystalline HfO₂ with an oxide layer of 50% Al and 50% Ho, at 10.9×10¹⁴ cations/cm²", "family": "thinner and thicker dipole layers between amorphous silica and largely crystalline hafnia", "design": {"dopant": "Al", "codopant": "Ho", "share": 50, "cations": 12}, "added_cations_1e14_per_cm2": {"Al": 5.44, "Ho": 5.44}, "method": "Learned potentials made this structure. NEP89 quenched the two films, and PET-MAD relaxed them, and then, with every mass set to 25 u, melted the middle of the stack at 5000 K, held it at 3200 K for 4.5 ps, cooled it to 1400 K in 9 ps and then to 100 K, and relaxed it. r²SCAN in our DFT code at 500 eV (PAW, Γ point, dipole correction) then relaxed it for up to 12 steps, towards 0.12 eV/Å. Atoms tagged 0 stayed where the potentials put them, and those tagged 2 moved as one body. The undoped stacks' and crystalline oxides' values were calculated beforehand in our DFT code, with the same PAW files. A threshold shift is the vacuum step of a blank, which is the same stack with a layer of HfO₂, less this stack's. The learned potential is poor for open 4f shells, so it melted Y in place of Ho, and only the DFT relaxation tells the two apart. There Ho is trivalent, with its 4f electrons held in the core, so their levels are left out of the gap. The blank's layer has as many cations as this one. What HSE06 adds to the blank is taken from a blank with eight. No cell was tested for whether bonds still join the silica to the hafnia.", "check_against_measurements": "At this dose the method failed its check. With La, Al and Y, mean shifts from the blank were 0.37 V off, where predicting no shift gives 0.29, though the three came out in the measured order. From the stack with no layer, which wasn't the check's zero, they were 0.20 V off. The measured values were interpolated or scaled from other doses, and the other elements and quantities are unchecked at this one. Measured with Al alone, in other stacks: +40 mV for each 10¹⁴/cm² (Suarez-Segovia et al., IEEE Electron Device Letters), and +0.12 V for 0.56 nm of its oxide (Zheng et al., IEEE Transactions on Electron Devices, 2022). No measured shift was compared for Ho.", "limits": "There is no silicon channel, gate metal or fixed charge, and the layer was put at the interface by hand. The potentials have no explicit long-range electrostatics. PET-MAD's energies favour large dipoles more than r²SCAN's do, so it probably exaggerates differences between layers. The slab's free faces can set its gap. The melt's height is fixed by an assumed volume for each oxide, which the added thickness mostly repeats.", "note": "This is one small glass. Its step scatters from glass to glass by 0.6 to 1.2 V, depending on the layer, so only the mean of many is a prediction. A state's shares are as our DFT code divides it among the atoms, and another division would give other shares.", "caution": "Some of these results are doubtful; see the notes after them.", "zero_of_the_shifts": "The blank only adds HfO₂ to HfO₂, which should shift nothing, yet its vacuum step lies 0.41 ± 0.05 V from that of the stack with no layer, for an unknown cause. So the zero of these shifts is unsure by about that much, and those from the blank were mostly more negative than the measured ones. This layer's mean shift is negative from the blank and positive from the stack with no layer, so the calculation doesn't show which way it moves a threshold.", "threshold_shift_of_all_cells_V": {"mean": -0.282, "standard_error": 0.087, "cells": 128, "mean_from_the_stack_with_no_layer": 0.128}, "r2SCAN": {"vacuum_step_hafnia_less_silica_eV": -1.433, "slab_gap_eV": 4.394, "highest_filled_state_shares": {"O": 0.94, "Si": 0.02, "Hf": 0.0, "Al": 0.02, "Ho": 0.01}, "lowest_empty_state_shares": {"O": 0.52, "Si": 0.01, "Hf": 0.36, "Al": 0.03, "Ho": 0.09}, "threshold_shift_V": 0.197, "largest_force_left_eV_per_angstrom": 0.048, "dopants": {"Al": {"effective_coordination_number": 4.24, "oxygen_bond_angstrom": 1.792, "share_of_its_oxygens_on_Si": 0.2, "share_of_its_oxygens_on_Hf": 0.35}, "Ho": {"effective_coordination_number": 5.42, "oxygen_bond_angstrom": 2.263, "share_of_its_oxygens_on_Si": 0.27, "share_of_its_oxygens_on_Hf": 0.36}}, "Si_O_Si_bridges": 44, "oxygens_on_one_Si": 8, "O_O_bonds": 0}, "structure_from_the_learned_potentials": {"cell_angstrom": [10.5, 10.5, 30.0], "elements": "O Si O O Si Si O O O O O Si O Si O Si O O Si O O O O Si Si O Si O Si O Si O O O Si Si O O Si O O O Si O Si O Si Si Si O O O Si Si O O O Si O O O O O O O Si O O O O O O O O O Hf Hf O O O O O O O O Hf O O O O O O O Hf O O O O O O Hf Hf O O O O Hf O Hf Hf O O O Hf Hf O O O O Hf O O O Hf O Hf O O O Hf Hf Hf O Hf O Hf O Hf Hf Hf Hf O O Hf O Al O Al Al O O O Ho O Ho O O O O Ho Al Al O O O O Ho Ho O O Ho Al O O", "tags": "100000110010011000101101101111001010101110010001001100001110001000001010212211122222122112221212211112211111122111121221112122222222221111221111111111111111111111111111111111", "positions_angstrom": [[8.415, 9.43, 9.76], [5.124, 1.172, 6.355], [5.323, 3.706, 8.693], [8.865, 1.651, 6.058], [7.66, 2.62, 6.576], [10.136, 1.412, 7.028], [8.561, 1.013, 13.216], [4.126, 0.404, 10.406], [8.237, 4.099, 6.324], [4.528, 6.225, 8.699], [0.129, 8.621, 12.336], [8.641, 9.618, 8.184], [7.549, 8.554, 5.333], [5.472, 0.654, 11.277], [1.688, 2.15, 10.082], [0.167, 6.698, 8.719], [8.772, 8.165, 7.482], [3.753, 8.69, 9.16], [3.01, 10.087, 9.593], [9.89, 0.076, 7.906], [0.463, 4.1, 10.389], [5.132, 1.26, 12.675], [0.75, 8.021, 7.922], [9.797, 7.353, 11.734], [1.226, 9.834, 12.236], [2.434, 0.303, 8.218], [7.297, 8.696, 10.696], [8.204, 7.745, 11.686], [2.022, 3.622, 10.816], [3.227, 4.361, 10.046], [5.025, 7.752, 8.743], [9.002, 6.321, 5.514], [6.281, 1.756, 10.376], [10.246, 2.674, 8.056], [9.675, 1.729, 12.268], [6.013, 2.256, 8.889], [0.532, 0.812, 12.621], [3.163, 4.462, 7.295], [0.139, 2.636, 9.682], [4.962, 3.831, 14.067], [6.407, 9.811, 11.439], [3.552, 1.296, 5.974], [1.809, 5.321, 6.993], [2.205, 9.656, 13.541], [9.44, 5.14, 6.542], [1.423, 5.681, 8.546], [2.34, 0.419, 6.608], [9.496, 4.693, 13.498], [8.935, 7.883, 5.874], [7.305, 10.165, 7.46], [1.854, 9.782, 10.738], [9.612, 3.302, 12.681], [4.047, 4.688, 8.687], [1.264, 8.144, 6.373], [5.156, 1.198, 7.992], [0.493, 4.634, 6.273], [6.263, 7.827, 9.799], [8.443, 1.006, 14.885], [9.592, 1.776, 10.627], [9.471, 5.82, 8.02], [0.996, 1.225, 6.203], [10.416, 8.448, 5.47], [10.11, 6.04, 12.698], [2.024, 6.709, 6.127], [6.22, 2.295, 5.864], [6.49, 9.203, 6.412], [7.465, 2.416, 8.18], [5.609, 8.139, 7.267], [10.312, 7.07, 10.231], [2.268, 9.375, 6.086], [2.329, 3.659, 12.393], [5.518, 10.246, 5.677], [4.255, 5.12, 24.617], [2.812, 5.162, 20.816], [6.739, 10.368, 22.85], [8.214, 3.369, 24.236], [9.093, 6.924, 20.538], [4.8, 1.309, 16.886], [2.817, 10.133, 18.792], [1.489, 3.366, 22.851], [4.257, 8.618, 24.614], [6.736, 3.37, 22.854], [9.462, 3.377, 22.649], [4.257, 1.618, 24.614], [0.229, 10.338, 19.067], [5.624, 5.12, 23.144], [4.214, 10.371, 22.657], [8.044, 8.62, 20.73], [8.058, 7.227, 18.546], [1.489, 6.865, 22.853], [1.815, 1.614, 24.664], [9.509, 1.621, 24.603], [7.889, 3.092, 18.574], [0.376, 5.116, 23.136], [8.044, 1.674, 20.769], [7.069, 8.62, 24.665], [1.814, 5.113, 24.666], [7.81, 10.415, 18.949], [2.833, 8.622, 20.888], [5.366, 1.631, 21.017], [1.357, 1.601, 19.16], [0.379, 8.615, 23.134], [4.211, 6.871, 22.658], [5.308, 5.09, 21.039], [5.63, 8.986, 17.206], [0.01, 3.234, 18.944], [6.614, 1.6, 19.333], [5.366, 3.334, 19.03], [6.59, 8.644, 19.121], [0.379, 1.615, 23.133], [7.07, 1.618, 24.664], [5.28, 10.466, 19.081], [8.183, 5.245, 16.964], [9.222, 10.387, 20.5], [4.016, 3.473, 20.573], [1.815, 8.617, 24.664], [2.854, 1.622, 20.545], [6.738, 6.868, 22.854], [1.492, 10.366, 22.848], [1.366, 5.185, 19.303], [2.552, 6.892, 18.978], [5.366, 8.62, 20.892], [9.508, 5.121, 24.61], [9.17, 3.373, 20.461], [9.509, 8.617, 24.605], [8.215, 6.867, 24.238], [4.209, 3.374, 22.659], [9.462, 6.87, 22.649], [7.067, 5.118, 24.667], [2.96, 3.365, 24.243], [8.216, 10.367, 24.234], [5.626, 1.618, 23.142], [9.465, 10.369, 22.649], [2.962, 10.365, 24.24], [0.103, 8.628, 21.01], [6.597, 5.032, 18.498], [2.637, 3.6, 18.902], [4.089, 6.794, 20.532], [2.961, 6.865, 24.243], [5.627, 8.619, 23.142], [3.972, 10.373, 20.6], [8.087, 5.143, 20.204], [0.07, 5.121, 20.908], [1.467, 8.626, 19.457], [5.546, 6.75, 19.076], [3.245, 3.495, 13.872], [7.65, 2.326, 15.423], [4.218, 10.2, 17.436], [9.484, 6.508, 17.581], [8.06, 5.202, 14.032], [9.896, 1.184, 15.595], [10.381, 4.426, 14.845], [9.423, 3.282, 16.754], [2.906, 9.719, 16.202], [1.558, 0.74, 15.311], [1.681, 1.862, 17.191], [3.175, 1.993, 14.764], [7.512, 10.237, 15.25], [2.806, 4.567, 15.303], [4.912, 5.752, 15.05], [8.131, 6.284, 15.4], [6.33, 8.963, 15.558], [3.17, 7.196, 14.808], [0.459, 5.299, 17.366], [5.322, 4.855, 16.945], [0.079, 1.624, 20.953], [5.51, 1.539, 14.683], [1.239, 6.07, 15.404], [10.496, 7.066, 19.02], [9.632, 7.119, 15.91], [3.642, 3.155, 16.965], [3.408, 8.924, 14.682], [6.689, 7.248, 15.291], [5.026, 9.541, 14.553]]}, "structure_after_r2SCAN": {"cell_angstrom": [10.5, 10.5, 30.0], "elements": "O Si O O Si Si O O O O O Si O Si O Si O O Si O O O O Si Si O Si O Si O Si O O O Si Si O O Si O O O Si O Si O Si Si Si O O O Si Si O O O Si O O O O O O O Si O O O O O O O O O Hf Hf O O O O O O O O Hf O O O O O O O Hf O O O O O O Hf Hf O O O O Hf O Hf Hf O O O Hf Hf O O O O Hf O O O Hf O Hf O O O Hf Hf Hf O Hf O Hf O Hf Hf Hf Hf O O Hf O Al O Al Al O O O Ho O Ho O O O O Ho Al Al O O O O Ho Ho O O Ho Al O O", "tags": "100000110010011000101101101111001010101110010001001100001110001000001010212211122222122112221212211112211111122111121221112122222222221111221111111111111111111111111111111111", "positions_angstrom": [[8.385, 9.454, 9.764], [5.124, 1.172, 6.355], [5.323, 3.706, 8.693], [8.865, 1.651, 6.058], [7.66, 2.62, 6.576], [10.136, 1.412, 7.028], [8.308, 1.118, 13.012], [4.071, 0.395, 10.427], [8.237, 4.099, 6.324], [4.528, 6.225, 8.699], [0.004, 8.74, 12.254], [8.641, 9.618, 8.184], [7.549, 8.554, 5.333], [5.429, 0.673, 11.268], [1.583, 2.2, 10.089], [0.167, 6.698, 8.719], [8.772, 8.165, 7.482], [3.753, 8.69, 9.16], [2.988, 10.079, 9.576], [9.89, 0.076, 7.906], [0.35, 4.171, 10.278], [5.091, 1.408, 12.597], [0.75, 8.021, 7.922], [9.73, 7.435, 11.688], [1.048, 9.987, 12.082], [2.434, 0.303, 8.218], [7.25, 8.736, 10.692], [8.134, 7.766, 11.676], [1.9, 3.71, 10.727], [3.191, 4.361, 10.022], [5.025, 7.752, 8.743], [9.002, 6.321, 5.514], [6.284, 1.72, 10.353], [10.246, 2.674, 8.056], [9.434, 1.827, 12.103], [6.013, 2.256, 8.889], [0.302, 0.939, 12.464], [3.163, 4.462, 7.295], [0.05, 2.676, 9.651], [4.687, 4.077, 13.919], [6.349, 9.826, 11.452], [3.552, 1.296, 5.974], [1.809, 5.321, 6.993], [2.015, 9.929, 13.367], [9.44, 5.14, 6.542], [1.423, 5.681, 8.546], [2.34, 0.419, 6.608], [9.277, 4.778, 13.3], [8.935, 7.883, 5.874], [7.305, 10.165, 7.46], [1.735, 9.834, 10.624], [9.384, 3.411, 12.462], [4.047, 4.688, 8.687], [1.264, 8.144, 6.373], [5.156, 1.198, 7.992], [0.493, 4.634, 6.273], [6.245, 7.838, 9.803], [8.164, 1.14, 14.673], [9.417, 1.836, 10.474], [9.471, 5.82, 8.02], [0.996, 1.225, 6.203], [10.416, 8.448, 5.47], [10.079, 6.147, 12.685], [2.024, 6.709, 6.127], [6.22, 2.295, 5.864], [6.49, 9.203, 6.412], [7.465, 2.416, 8.18], [5.609, 8.139, 7.267], [10.276, 7.1, 10.213], [2.268, 9.375, 6.086], [2.07, 3.851, 12.303], [5.518, 10.246, 5.677], [3.735, 5.404, 24.253], [2.322, 5.46, 20.479], [6.219, 10.653, 22.485], [7.694, 3.653, 23.872], [8.631, 7.175, 20.176], [4.571, 1.614, 16.761], [2.34, 10.441, 18.473], [0.97, 3.65, 22.486], [3.737, 8.902, 24.249], [6.216, 3.654, 22.489], [8.942, 3.662, 22.285], [3.738, 1.903, 24.25], [-0.254, 10.629, 18.71], [5.104, 5.404, 22.78], [3.695, 10.655, 22.292], [7.572, 8.87, 20.336], [7.564, 7.371, 18.163], [0.97, 7.15, 22.488], [1.295, 1.898, 24.3], [8.989, 1.905, 24.238], [7.409, 3.387, 18.215], [-0.144, 5.4, 22.771], [7.536, 1.947, 20.369], [6.549, 8.904, 24.3], [1.294, 5.398, 24.301], [7.328, 10.683, 18.58], [2.331, 8.915, 20.558], [4.873, 1.906, 20.626], [0.906, 1.867, 18.816], [-0.141, 8.899, 22.769], [3.691, 7.155, 22.294], [4.809, 5.381, 20.698], [5.263, 9.226, 16.878], [-0.462, 3.489, 18.573], [6.09, 1.875, 18.907], [4.88, 3.648, 18.678], [6.117, 8.88, 18.811], [-0.14, 1.899, 22.768], [6.55, 1.902, 24.299], [4.816, 10.647, 18.781], [7.823, 5.455, 16.573], [8.721, 10.675, 20.119], [3.543, 3.772, 20.22], [1.295, 8.901, 24.3], [2.363, 1.916, 20.213], [6.218, 7.153, 22.49], [0.972, 10.65, 22.483], [0.911, 5.48, 18.965], [2.083, 7.197, 18.639], [4.874, 8.886, 20.572], [8.988, 5.405, 24.245], [8.674, 3.619, 20.093], [8.99, 8.902, 24.24], [7.695, 7.151, 23.873], [3.69, 3.658, 22.294], [8.942, 7.154, 22.284], [6.548, 5.403, 24.303], [2.44, 3.649, 23.878], [7.696, 10.651, 23.87], [5.107, 1.902, 22.778], [8.945, 10.654, 22.284], [2.442, 10.649, 23.876], [-0.392, 8.907, 20.648], [6.234, 5.354, 18.137], [2.171, 3.899, 18.576], [3.602, 7.085, 20.183], [2.442, 7.149, 23.878], [5.108, 8.903, 22.778], [3.471, 10.654, 20.262], [7.599, 5.402, 19.899], [-0.419, 5.415, 20.537], [0.989, 8.921, 19.119], [5.079, 7.031, 18.756], [2.979, 3.728, 13.746], [7.364, 2.483, 15.165], [3.879, 10.477, 17.162], [9.075, 6.758, 17.197], [7.826, 5.351, 13.666], [9.607, 1.375, 15.374], [10.077, 4.474, 14.674], [9.052, 3.494, 16.468], [2.612, 10.028, 15.951], [1.267, 1.0, 15.039], [1.348, 2.135, 16.882], [2.945, 2.234, 14.63], [7.271, 10.364, 15.062], [2.474, 4.823, 15.089], [4.499, 6.047, 14.793], [7.774, 6.466, 15.004], [6.024, 9.15, 15.261], [2.763, 7.444, 14.62], [0.074, 5.599, 17.03], [4.919, 5.17, 16.643], [-0.427, 1.911, 20.593], [5.246, 1.904, 14.555], [0.847, 6.267, 15.058], [10.014, 7.372, 18.646], [9.253, 7.328, 15.514], [3.293, 3.445, 16.751], [3.125, 9.149, 14.495], [6.327, 7.421, 14.943], [4.732, 9.706, 14.271]]}, "notes_on_the_results": {"known_limit": "Where our DFT code holds a lanthanide's 4f shell in the core, it uses pslibrary's PAW files with an added f projector. That projector was set by agreement with VASP, so a repeat in VASP isn't wholly independent. "}, "run_times": ["melt and quench of 2 cells with the learned potential PET-MAD, 64 runs (174 atoms): 2,247 to 5,195 s each on 4 vCPUs (AMD EPYC, Intel Xeon).", "r²SCAN relaxation in our DFT code, 128 runs (174 atoms): 154 to 872 s each on 16 vCPUs (AMD EPYC, Intel Xeon).", "HSE06 single point in our DFT code, 4 runs (174 atoms): 819 to 1,365 s each on 16 vCPUs (AMD EPYC, Intel Xeon)."]}